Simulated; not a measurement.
{"formula": "C4H4N6O4", "space_group": "P2_1/c", "property": "orbital make-up of the electronic states", "method": {"name": "r²SCAN+rVV10, with Löwdin's projections of the states", "program": "our DFT code", "known_error": "In our tests on 61 crystals, our DFT code and VASP agreed within 0.05 eV on a centre and 1 point on a share nine times in ten, but another choice of orbitals often changes a share by 10 to 60% of itself, and typically moves a centre by 0.1 eV, or by 0.3 for an early metal's d and 0.7 for a metal's p."}, "notes": ["Our DFT code projects the states on free atoms' orbitals, made orthogonal by Löwdin's method, and our own script averages over energy, so counts and shares are approximate.", "A shell's centre is the mean energy of the middle 80% of its filled states, over all its element's atoms, and its marks are the means around their 10% and 90% points. Its count includes its share of the bonds, so a formally empty shell has one too.", "Energies are from the valence-band top, and states are counted down to −12 eV. A shell may have gaps between its marks, so its centre is a mean and needn't be a level. Weight in a distant band can pull a mark far out, and the centre too.", "The shares of the highest filled and the lowest empty state are means over any states that are degenerate with them. Those within 0.3 eV can differ, since a flatter band nearby can outweigh that state.", "The rest of the states lies in shells that aren't named, such as most elements' outer s, or in no orbital, as between the atoms."], "caution": "Some of these results are doubtful; see the notes after them.", "values": {"filled_shells": {"C 2p": {"electrons_per_atom": 2.2, "centre_eV": -6.13, "lower_mark_eV": -10.6, "upper_mark_eV": -0.8}, "H 1s": {"electrons_per_atom": 0.4, "centre_eV": -7.41, "lower_mark_eV": -9.9, "upper_mark_eV": -5.3}, "O 2p": {"electrons_per_atom": 4.4, "centre_eV": -3.53, "lower_mark_eV": -8.4, "upper_mark_eV": -1.2}, "N 2p": {"electrons_per_atom": 3.1, "centre_eV": -5.3, "lower_mark_eV": -9.1, "upper_mark_eV": -0.7}}, "shares_within_0.3_eV_of_the_valence_band_top_percent": {"N 2p": 40, "C 2p": 40, "O 2p": 18, "the rest": 1}, "shares_within_0.3_eV_of_the_conduction_band_bottom_percent": {"N 2p": 45, "O 2p": 44, "C 2p": 8, "the rest": 3}, "shares_of_the_highest_filled_state_percent": {"C 2p": 50, "N 2p": 28, "O 2p": 21, "the rest": 1}, "shares_of_the_lowest_empty_state_percent": {"N 2p": 45, "O 2p": 43, "C 2p": 8, "the rest": 3}}, "structure": {"cell": {"a": 8.961, "b": 12.795, "c": 6.243, "beta": 106.11}, "sites": [["C", "4e", 0.0387, 0.1145, 0.271], ["C", "4e", 0.0907, 0.2217, 0.2819], ["C", "4e", 0.2745, 0.0567, 0.2605], ["C", "4e", 0.3349, 0.1624, 0.2821], ["H", "4e", 0.0452, 0.1234, 0.7776], ["H", "4e", 0.1131, 0.705, 0.7287], ["H", "4e", 0.4409, 0.6327, 0.2173], ["H", "4e", 0.5105, 0.2638, 0.3024], ["O", "4e", 0.1577, 0.494, 0.2552], ["O", "4e", 0.2057, 0.6566, 0.209], ["O", "4e", 0.3048, 0.6196, 0.702], ["O", "4e", 0.4933, 0.0198, 0.7398], ["N", "4e", -0.0003, 0.6963, 0.7194], ["N", "4e", 0.1167, 0.5862, 0.2317], ["N", "4e", 0.1308, 0.037, 0.2565], ["N", "4e", 0.2383, 0.2405, 0.2902], ["N", "4e", 0.367, 0.533, 0.7397], ["N", "4e", 0.4799, 0.1873, 0.2924]], "relaxed_in": "r²SCAN+rVV10", "starting_structure": "a measured one from the Crystallography Open Database"}, "ground_state": {"method": "r²SCAN+rVV10", "program": "our DFT code", "energy_above_hull_meV_per_atom": 463, "magnetic_order": "none"}, "notes_on_the_results": {"notes": ["What a shell has below the lowest energy that is counted, as in the 2s bands of N, O and F, is left out, so its count can be short. That limit may run through a band here, so the marks and centres of C 2p may depend on it.", "The remaining notes are on the crystal's structure and ground state.", "Its volume ends 6% smaller than in the measured structure from which it began. The calculation leaves out thermal and zero-point expansion.", "In our tests on crystals of molecules, so narrow a gap in r²SCAN+rVV10 was typically 25 to 40% narrower than HSE06's, which may itself be too narrow."]}, "run_times": {"this_property": ["Our DFT code, r²SCAN+rVV10 single point with density of states (72 atoms, 45 k-points, 350-point k-mesh for the density of states): 4.8 min on 16 vCPUs (Intel Xeon)."]}}